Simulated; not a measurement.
{"formula": "CaCrP2O7", "space_group": "P-1", "property": "altermagnetism and spin splitting", "method": {"name": "r²SCAN+U (U = 1 eV on Cr)", "program": "dft", "known_error": "Its classing of a given order agreed with a second analysis for all 137 antiferromagnets in our tests, so it is as sure as the calculated order and structure."}, "notes": ["The remaining notes are on the crystal's structure and ground state.", "In our tests on oxides, the gap in r²SCAN with a U missed measured ones by 0.5 eV on average, and was about as often too wide as too narrow.", "r²SCAN+U can choose the wrong magnetic order, or give one to a crystal that really has none."], "values": {"is_altermagnet": false, "largest_spin_moment_within_a_sphere_μB": 3.1}, "structure": {"cell": {"a": 5.913, "b": 6.526, "c": 7.538, "alpha": 81.3, "beta": 87.25, "gamma": 69.09}, "sites": [["Ca", "2i", 0.1953, 0.3244, 0.3355], ["Cr", "2i", 0.216, 0.8787, 0.8302], ["P", "2i", 0.2677, 0.7851, 0.3949], ["P", "2i", 0.3385, 0.3407, 0.8795], ["O", "2i", 0.114, 0.0084, 0.2898], ["O", "2i", 0.1228, 0.641, 0.4631], ["O", "2i", 0.1597, 0.5794, 0.8583], ["O", "2i", 0.2335, 0.1851, 0.8172], ["O", "2i", 0.4383, 0.647, 0.2475], ["O", "2i", 0.4181, 0.8176, 0.5365], ["O", "2i", 0.4424, 0.2676, 0.0703]], "relaxed_in": "r²SCAN+U (U = 1 eV on Cr)", "starting_structure": "a calculated one from the Alexandria database"}, "ground_state": {"method": "r²SCAN+U", "program": "dft", "energy_above_hull_meV_per_atom": 15, "magnetic_order": "antiferromagnetic"}, "notes_on_the_results": {"notes": ["In the calculated order, spins are opposed in all of the Cr–Cr pairs at 3.65 Å and in all at 5.12 Å. The real crystal's pattern can be another.", "It isn't an altermagnet, since a translation takes one spin's atoms to the other's, which makes the two spins' bands the same at every k-point. None of the orders that were searched is one."]}}